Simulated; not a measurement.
{"formula": "C9H12ClN3O4", "space_group": "P-1", "property": "effective masses", "method": {"name": "r²SCAN+rVV10 without spin–orbit coupling or phonons, as the bare bands' conductivity masses, averaged over each edge's carriers at 300 K", "program": "The DFT code and BoltzTraP2 26.3.1"}, "notes": ["A carrier's mass is the harmonic mean over directions.", "The distance to the next band is the least at one k-point, among the states within 0.1 eV of the edge.", "Values are capped at 50 mₑ. A heavier mass is only rough, and the interpolation's noise can make it far too light.", "Coordinates of k are in the reciprocal axes of the conventional cell.", "The remaining notes are on the crystal's structure and ground state.", "In a crystal of molecules, the gap in r²SCAN+rVV10 was typically 35 to 45% narrower than by G₀W₀ in our tests."], "structure": {"cell": {"a": 5.803, "b": 7.883, "c": 11.76, "alpha": 105.04, "beta": 93.02, "gamma": 90.27}, "sites": [["C", "2i", 0.0343, 0.2856, 0.3786], ["C", "2i", 0.0374, 0.2543, 0.6123], ["C", "2i", 0.0552, 0.2373, 0.7353], ["C", "2i", 0.094, 0.9063, 0.1201], ["C", "2i", 0.1451, 0.7998, 0.5824], ["C", "2i", 0.1454, 0.8153, 0.4675], ["C", "2i", 0.2177, 0.3525, 0.4555], ["C", "2i", 0.2229, 0.3378, 0.5722], ["C", "2i", 0.2945, 0.8421, 0.0434], ["H", "2i", 0.0309, 0.2981, 0.2891], ["H", "2i", 0.07, 0.1436, 0.9265], ["H", "2i", 0.0971, 0.0499, 0.1403], ["H", "2i", 0.1123, 0.6325, 0.9265], ["H", "2i", 0.2449, 0.9084, 0.2862], ["H", "2i", 0.2625, 0.5716, 0.0338], ["H", "2i", 0.2901, 0.8834, 0.4442], ["H", "2i", 0.3062, 0.9173, 0.9782], ["H", "2i", 0.3591, 0.4186, 0.4269], ["H", "2i", 0.4042, 0.6197, 0.9244], ["H", "2i", 0.3786, 0.3814, 0.7208], ["H", "2i", 0.4575, 0.857, 0.0958], ["O", "2i", 0.2251, 0.3036, 0.8027], ["O", "2i", 0.3342, 0.8621, 0.7659], ["O", "2i", 0.4053, 0.4041, 0.642], ["O", "2i", 0.472, 0.9737, 0.6329], ["N", "2i", 0.1087, 0.8556, 0.2304], ["N", "2i", 0.2661, 0.6545, 0.9776], ["N", "2i", 0.3281, 0.8821, 0.6656], ["Cl", "2i", 0.2488, 0.3887, 0.1343]], "relaxed_in": "r²SCAN+rVV10", "starting_structure": "a measured one from the Crystallography Open Database"}, "values": {"electron_mass_mₑ": 6.0, "electron_masses_by_direction_mₑ": {"at 26° from the normal to the bc plane": 2.8, "at 10° from [1−10]": 7.3, "normal to the ab plane": "over 50"}, "electron_density_of_states_mass_mₑ": 6.1, "effective_density_of_conduction_states_at_300_K_per_cm3": 3.7e+20, "conduction_bottom_at": "zone-boundary point k = (0.5, 0.5, −0.5)", "distance_to_the_next_conduction_band_eV": 0.09, "hole_mass_mₑ": 7.9, "hole_masses_by_direction_mₑ": {"at 3° from a": 3.2, "at 4° from b": 18, "at 2° from the normal to the ab plane": "over 50"}, "hole_density_of_states_mass_mₑ": 9.9, "effective_density_of_valence_states_at_300_K_per_cm3": 7.9e+20, "valence_top_at": "near k = (0, 0.33, −0.33)", "distance_to_the_next_valence_band_eV": 0.0}, "ground_state": {"method": "r²SCAN+rVV10", "program": "dft", "energy_above_hull_meV_per_atom": 275, "magnetic_order": "none"}, "notes_on_the_results": {"notes": ["Electrons, whose edge lies at the zone-boundary point k = (0.5, 0.5, −0.5): 2.77 mₑ at 26° from the normal to the bc plane, 7.26 at 10° from [1−10] and 610 normal to the ab plane, with a harmonic mean of 6.00. Their density-of-states mass, with all bands and valleys, is 6.06 mₑ. At the edge's own wavevector, the next band lies 0.30 eV higher. Among the states within 0.1 eV of the edge, that vertical distance falls to about 0.09 eV.", "Holes, whose edge lies at a point near k = (0, 0.33, −0.33): 3.20 mₑ at 3° from a, 17.7 at 4° from b and 110 at 2° from the normal to the ab plane, with a harmonic mean of 7.94. Their density-of-states mass, with all bands and valleys, is 9.93 mₑ. At the edge's own wavevector, the next band lies 0.06 eV lower. Among the states within 0.1 eV of the edge, that vertical distance falls to zero."], "on_the_method": {"known_error": "We have no test on crystals of molecules or on bands as narrow as its electrons' and holes', whose masses depend strongly on the functional, and whose real carriers often hop as small polarons."}}, "run_times": {"this_property": ["r²SCAN+rVV10 single point with band energies, 5 runs (58 atoms, 24 k-points): from 16 s (bands at 1 k-point) to 86 s (bands at 320 k-points) on 16 vCPUs, summing to 3.8 min.", "BoltzTraP2, band interpolation and Boltzmann transport (58 atoms, 8 bands, 310 irreducible k-points): 3 s on 4 vCPUs (AMD EPYC).", "Together these used 60 vCPU-minutes."]}}